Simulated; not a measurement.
{"formula": "Sc5Ag", "space_group": "Cm", "property": "plasma frequency and Fermi velocity", "method": {"name": "r²SCAN", "program": "The DFT code and BoltzTraP2 26.3.1", "known_error": "In our tests on 28 metals, its plasma frequencies missed the measured ones by 13% in the median and were mostly too high, most of all in the magnets Fe and FeSn, at 1.7 and 2.6 times the measured."}, "notes": ["BoltzTraP2 interpolated the bands from 518 irreducible k-points. The sums over the Fermi surface are at 300 K, without spin–orbit coupling. The plasma frequency is Drude's, unscreened. All electrons are taken to have one mean free path λ, which isn't calculated. Correlations that make electrons heavier are left out.", "These are the figures of the magnetic order that is given, and can change much with that order."], "caution": "The crystal's structure or ground state is in some doubt; see the notes after the results.", "values": {"plasma_frequency_eV": 1.48, "rms_fermi_velocity_1e5_m_per_s": 1.69, "resistivity_times_mean_free_path_1e-16_ohm_m2": 40.8, "lowest_plasma_frequency_eV": 0.75, "highest_plasma_frequency_eV": 2.25, "resistivity_times_mean_free_path_along_best_axis_1e-16_ohm_m2": 18.7, "resistivity_times_mean_free_path_along_worst_axis_1e-16_ohm_m2": 130}, "structure": {"cell": {"a": 16.017, "b": 3.365, "c": 5.267, "beta": 99.02}, "sites": [["Sc", "2a", 0, 0, 0], ["Sc", "2a", 0.1266, 0, 0.5468], ["Sc", "2a", 0.3203, 0, 0.9171], ["Sc", "2a", 0.4486, 0, 0.4724], ["Sc", "2a", 0.7812, 0, 0.3997], ["Ag", "2a", 0.6501, 0, 0.9927]], "relaxed_in": "r²SCAN", "starting_structure": "a calculated one from the Alexandria database"}, "ground_state": {"method": "r²SCAN", "program": "dft", "energy_above_hull_meV_per_atom": 67, "magnetic_order": "antiferromagnetic"}, "notes_on_the_results": {"notes": ["The plasma frequency is 2.25 eV along b, 0.95 at 13° from the normal to the ab plane and 0.75 at 13° from a, with a root mean square of 1.48. On their own k-mesh, these sums have 0.68 states per eV and atom at the Fermi level.", "The resistivity times λ is 18.7 × 10⁻¹⁶ Ω m² along b, 80.1 at 8° from the normal to the ab plane and 130 at 8° from a, with a harmonic mean of 40.8.", "The remaining notes are on the crystal's structure and ground state.", "The crystal's relaxation began in space group Amm2 with 6 atoms in the primitive cell, and didn't keep that symmetry.", "Another structure of this formula, one from Alexandria in space group P4/mmm, lies 16 meV per atom below the crystal.", "DFT often gives a metal weak moments that the real one lacks, so this one's may not be real."]}, "run_times": {"this_property": ["r²SCAN single point with band energies (12 atoms, 400 k-points, bands at 88 k-points, spin-polarised): 7.1 min on 4 vCPUs (Intel Xeon).", "r²SCAN single point with band energies, 4 runs (12 atoms, 400 k-points, spin-polarised): from 2.2 min (bands at 221 k-points) to 3.2 min (bands at 518 k-points) on 16 vCPUs (Intel Xeon), summing to 11 min.", "BoltzTraP2, band interpolation and Boltzmann transport, 3 runs (12 atoms, 18 bands): from 4 s (221 irreducible k-points) to 6 s (518 irreducible k-points) on 4 vCPUs, summing to 15 s.", "Together these used 3.4 vCPU-hours."]}}